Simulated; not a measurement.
{"material": "amorphous SiO₂/largely crystalline HfO₂ with an oxide layer of 75% Al and 25% Po", "family": "dipole layers between amorphous silica and largely crystalline hafnia", "design": {"dopant": "Po", "codopant": "Al", "share": 75}, "added_cations_1e14_per_cm2": {"Al": 5.44, "Po": 1.81}, "method": "Learned potentials made this structure. NEP89 quenched the two films, and PET-MAD relaxed them, and then, with every mass set to 25 u, melted the middle of the stack at 5000 K, held it at 3200 K for 4.5 ps, cooled it to 1400 K in 9 ps and then to 100 K, and relaxed it. r²SCAN at 500 eV (PAW, Γ point, dipole correction) then relaxed it for up to 12 steps, towards 0.12 eV/Å. Atoms tagged 0 stayed where the potentials put them, and those tagged 2 moved as one body. The undoped stacks' and crystalline oxides' values were calculated beforehand in the DFT code, with the same PAW files. A threshold shift is the vacuum step of a blank, which is the same stack with a layer of HfO₂, less this stack's.", "check_against_measurements": "This method missed its check: for six elements, differences between mean shifts were 0.32 V off, where 0.25 was allowed and predicting no change gives 0.44. That supports a large change's direction, and not its size. The other quantities are unchecked. Measured with Al alone, in other stacks: +40 mV for each 10¹⁴/cm² (Suarez-Segovia et al., IEEE Electron Device Letters), and +0.12 V for 0.56 nm of its oxide (Zheng et al., IEEE Transactions on Electron Devices, 2022). No measured shift was compared for Po.", "limits": "There is no silicon channel, gate metal or fixed charge, and the layer was put at the interface by hand. The potentials have no explicit long-range electrostatics. PET-MAD's energies favour large dipoles more than r²SCAN's do, so it probably exaggerates differences between layers. The slab's free faces can set its gap. The melt's height is fixed by an assumed volume for each oxide, which the added thickness mostly repeats.", "note": "This is one small glass. Its step scatters from glass to glass by 0.6 to 1.2 V, depending on the layer, so only the mean of many is a prediction. A state's shares are as the DFT code divides it among the atoms, and another division would give other shares.", "zero_of_the_shifts": "The blank only adds HfO₂ to HfO₂, which should shift nothing, yet its vacuum step lies 0.26 ± 0.05 V from that of the stack with no layer, for an unknown cause. So the zero of these shifts is unsure by about that much, and those from the blank were mostly more negative than the measured ones.", "threshold_shift_of_all_cells_V": {"mean": -0.368, "standard_error": 0.079, "cells": 126, "mean_from_the_stack_with_no_layer": -0.106}, "r2SCAN": {"vacuum_step_hafnia_less_silica_eV": -1.018, "slab_gap_eV": 3.347, "highest_filled_state_shares": {"O": 0.96, "Si": 0.0, "Hf": 0.04, "Po": 0.0, "Al": 0.0}, "lowest_empty_state_shares": {"O": 0.49, "Si": 0.02, "Hf": 0.05, "Po": 0.42, "Al": 0.02}, "threshold_shift_V": -0.404, "largest_force_left_eV_per_angstrom": 0.108, "dopants": {"Al": {"effective_coordination_number": 3.87, "oxygen_bond_angstrom": 1.76, "share_of_its_oxygens_on_Si": 0.26, "share_of_its_oxygens_on_Hf": 0.53}, "Po": {"effective_coordination_number": 4.04, "oxygen_bond_angstrom": 2.12, "share_of_its_oxygens_on_Si": 0.56, "share_of_its_oxygens_on_Hf": 0.33}}, "Si_O_Si_bridges": 42, "oxygens_on_one_Si": 12, "O_O_bonds": 0}, "structure_from_the_learned_potentials": {"cell_angstrom": [10.5, 10.5, 29.0], "elements": "O O Si O O O O O O Si Si O Si Si Si O O O Si O O O Si O O O Si Si O O Si O O O Si O Si O O Si O O O O O Si O Si O Si Si O O Si Si Si O O O O O Si O O O O Si Si O O O O Hf Hf O Hf O O Hf O Hf O O Hf Hf O Hf O Hf O O O O O O Hf O O O O O Hf O Hf O O Hf Hf O O Hf O O O O O O O O O Hf O O O O Hf O O Hf Hf Hf O O Hf O Hf Hf O O O O O Hf O Po O O O Al Al O O O Al Al O O O O Po O O Al O Al", "tags": "100001000111110101000100000111101001000111011101100111001001000100101010111212121111222121222211111122111121212122212122121122121111222222221122111111111111111111111", "positions_angstrom": [[5.388, 4.343, 10.295], [2.27, 1.735, 8.498], [4.449, 5.534, 6.301], [8.019, 7.15, 5.308], [8.524, 3.012, 6.532], [1.399, 7.168, 10.807], [5.318, 6.712, 5.56], [0.569, 9.319, 8.748], [6.514, 10.289, 7.798], [2.863, 0.744, 9.618], [0.945, 7.892, 12.19], [5.873, 8.501, 9.893], [2.497, 4.167, 12.095], [2.13, 0.129, 12.401], [6.81, 8.898, 8.616], [2.059, 9.017, 12.704], [5.598, 1.404, 5.935], [8.33, 9.059, 9.241], [6.651, 0.181, 6.2], [6.735, 7.722, 7.506], [9.37, 0.597, 7.952], [3.726, 3.292, 15.068], [8.494, 4.187, 7.645], [1.124, 5.967, 8.424], [9.398, 8.479, 6.999], [2.342, 7.92, 7.277], [1.857, 1.486, 6.91], [9.384, 3.762, 10.32], [4.254, 1.226, 10.232], [2.953, 5.363, 13.083], [6.369, 3.776, 11.506], [7.057, 4.287, 8.346], [2.887, 7.074, 15.03], [2.818, 5.676, 6.207], [5.484, 4.293, 8.69], [3.64, 3.057, 12.064], [4.62, 2.615, 6.433], [8.17, 0.663, 5.763], [8.886, 5.684, 7.229], [6.038, 8.438, 11.516], [0.817, 6.796, 13.379], [4.738, 8.507, 12.453], [1.88, 10.378, 6.678], [6.94, 9.781, 11.852], [10.029, 2.499, 11.065], [1.067, 5.768, 10.042], [4.791, 5.529, 7.896], [1.982, 6.026, 14.226], [5.342, 0.694, 17.564], [1.972, 9.331, 7.912], [1.638, 6.504, 6.957], [7.885, 3.932, 10.954], [10.13, 5.21, 10.548], [7.221, 6.957, 13.591], [9.27, 1.555, 6.628], [6.573, 7.714, 5.886], [10.063, 8.656, 11.853], [0.367, 1.914, 6.352], [4.869, 4.063, 5.701], [7.946, 2.381, 16.576], [4.868, 2.918, 8.035], [9.285, 6.987, 6.347], [3.149, 9.836, 8.904], [5.988, 4.467, 12.908], [9.59, 3.572, 8.673], [6.321, 9.27, 5.414], [4.47, 1.709, 11.749], [9.541, 9.507, 8.255], [1.842, 0.504, 10.852], [3.066, 2.214, 6.113], [2.151, 4.666, 10.597], [0.346, 6.641, 5.955], [4.212, 3.766, 17.117], [6.222, 9.165, 17.351], [8.581, 3.132, 18.978], [3.211, 0.863, 22.155], [7.003, 0.885, 20.058], [8.461, 9.955, 21.676], [5.137, 7.251, 19.437], [6.71, 7.55, 23.689], [8.444, 5.043, 19.583], [9.284, 2.403, 13.967], [2.984, 5.132, 17.664], [6.862, 1.821, 18.322], [10.21, 6.11, 22.166], [3.207, 4.736, 23.64], [8.464, 3.446, 23.262], [3.329, 6.399, 20.05], [4.962, 8.698, 23.26], [2.86, 9.475, 16.023], [1.462, 7.227, 21.874], [4.959, 1.981, 21.869], [4.961, 7.229, 21.871], [3.209, 9.987, 23.623], [10.334, 0.675, 19.901], [8.299, 9.761, 19.631], [4.32, 8.927, 18.499], [5.66, 6.902, 17.562], [6.909, 7.118, 12.004], [6.733, 8.578, 19.431], [10.209, 7.549, 23.689], [3.211, 6.11, 22.166], [1.217, 10.232, 17.785], [1.73, 5.685, 19.104], [6.324, 2.119, 14.471], [7.841, 10.404, 17.769], [6.71, 6.113, 22.163], [3.451, 0.061, 17.666], [10.215, 2.296, 23.682], [6.718, 5.978, 20.012], [8.461, 8.7, 23.261], [5.691, 4.549, 15.888], [8.466, 4.705, 21.683], [1.465, 1.98, 21.864], [1.456, 9.952, 21.676], [1.535, 7.704, 18.271], [6.713, 9.992, 23.632], [1.399, 3.694, 19.299], [4.966, 9.953, 21.677], [10.216, 4.739, 23.64], [1.092, 9.342, 19.616], [3.211, 2.293, 23.689], [5.43, 9.422, 15.588], [2.763, 2.12, 17.218], [4.956, 4.703, 21.683], [4.96, 3.446, 23.264], [9.858, 8.562, 19.68], [6.711, 4.739, 23.634], [4.244, 8.433, 14.424], [1.139, 1.902, 18.767], [7.02, 6.054, 16.242], [5.556, 3.306, 18.442], [8.459, 7.229, 21.872], [10.213, 0.861, 22.156], [6.711, 2.299, 23.685], [1.461, 8.696, 23.26], [6.711, 0.864, 22.157], [3.213, 7.547, 23.692], [10.21, 9.99, 23.631], [8.462, 1.98, 21.869], [8.28, 8.275, 13.852], [0.206, 2.803, 17.02], [1.464, 3.445, 23.262], [1.461, 4.701, 21.681], [1.633, 2.887, 15.259], [3.682, 0.622, 12.746], [7.742, 7.998, 16.538], [1.245, 3.509, 12.932], [9.098, 3.449, 17.27], [8.856, 8.874, 15.522], [2.66, 0.658, 19.566], [7.98, 5.842, 14.466], [0.934, 0.864, 13.204], [7.941, 1.768, 14.913], [1.382, 8.709, 16.711], [10.487, 8.548, 15.773], [8.472, 5.14, 17.414], [5.858, 7.097, 14.51], [1.334, 4.92, 15.28], [8.744, 10.02, 12.714], [8.403, 0.002, 14.876], [6.018, 2.164, 11.736], [5.478, 3.597, 14.356], [10.209, 5.841, 19.912], [10.461, 2.306, 12.717]]}, "structure_after_r2SCAN": {"cell_angstrom": [10.5, 10.5, 29.0], "elements": "O O Si O O O O O O Si Si O Si Si Si O O O Si O O O Si O O O Si Si O O Si O O O Si O Si O O Si O O O O O Si O Si O Si Si O O Si Si Si O O O O O Si O O O O Si Si O O O O Hf Hf O Hf O O Hf O Hf O O Hf Hf O Hf O Hf O O O O O O Hf O O O O O Hf O Hf O O Hf Hf O O Hf O O O O O O O O O Hf O O O O Hf O O Hf Hf Hf O O Hf O Hf Hf O O O O O Hf O Po O O O Al Al O O O Al Al O O O O Po O O Al O Al", "tags": "100001000111110101000100000111101001000111011101100111001001000100101010111212121111222121222211111122111121212122212122121122121111222222221122111111111111111111111", "positions_angstrom": [[5.456, 4.416, 10.287], [2.27, 1.735, 8.498], [4.449, 5.534, 6.301], [8.019, 7.15, 5.308], [8.524, 3.012, 6.532], [1.431, 7.309, 10.755], [5.318, 6.712, 5.56], [0.569, 9.319, 8.748], [6.514, 10.289, 7.798], [2.951, 0.779, 9.595], [1.101, 8.11, 12.133], [5.907, 8.597, 9.931], [2.734, 4.414, 12.029], [2.268, 0.313, 12.39], [6.81, 8.898, 8.616], [2.246, 9.203, 12.592], [5.598, 1.404, 5.935], [8.337, 9.045, 9.231], [6.651, 0.181, 6.2], [6.735, 7.722, 7.506], [9.37, 0.597, 7.952], [4.17, 3.722, 15.006], [8.494, 4.187, 7.645], [1.124, 5.967, 8.424], [9.398, 8.479, 6.999], [2.342, 7.92, 7.277], [1.857, 1.486, 6.91], [9.488, 3.824, 10.308], [4.357, 1.262, 10.203], [3.218, 5.645, 12.957], [6.486, 3.894, 11.47], [7.057, 4.287, 8.346], [3.253, 7.393, 14.91], [2.818, 5.676, 6.207], [5.484, 4.293, 8.69], [3.794, 3.237, 11.937], [4.62, 2.615, 6.433], [8.17, 0.663, 5.763], [8.886, 5.684, 7.229], [6.26, 8.693, 11.52], [1.061, 7.047, 13.363], [5.022, 8.836, 12.525], [1.88, 10.378, 6.678], [7.188, 10.038, 11.72], [10.174, 2.606, 11.093], [1.14, 5.88, 10.039], [4.791, 5.529, 7.896], [2.321, 6.347, 14.141], [5.924, 1.189, 17.497], [1.972, 9.331, 7.912], [1.638, 6.504, 6.957], [7.991, 3.995, 10.903], [10.234, 5.263, 10.552], [7.597, 7.323, 13.572], [9.27, 1.555, 6.628], [6.573, 7.714, 5.886], [10.263, 8.958, 11.808], [0.367, 1.914, 6.352], [4.869, 4.063, 5.701], [8.458, 2.87, 16.529], [4.868, 2.918, 8.035], [9.285, 6.987, 6.347], [3.149, 9.836, 8.904], [6.205, 4.688, 12.828], [9.59, 3.572, 8.673], [6.321, 9.27, 5.414], [4.58, 1.858, 11.689], [9.541, 9.507, 8.255], [1.944, 0.667, 10.847], [3.066, 2.214, 6.113], [2.307, 4.858, 10.541], [0.346, 6.641, 5.955], [4.707, 4.213, 17.066], [6.83, 9.66, 17.298], [9.169, 3.652, 18.905], [3.899, 1.454, 22.069], [7.656, 1.432, 19.982], [9.149, 10.546, 21.59], [5.789, 7.765, 19.397], [7.397, 8.141, 23.604], [9.109, 5.565, 19.507], [9.658, 2.843, 13.995], [3.548, 5.635, 17.573], [7.398, 2.347, 18.264], [10.898, 6.702, 22.08], [3.895, 5.328, 23.554], [9.152, 4.037, 23.177], [3.982, 6.934, 19.973], [5.65, 9.289, 23.175], [3.33, 9.849, 15.915], [2.15, 7.818, 21.788], [5.647, 2.572, 21.784], [5.649, 7.82, 21.786], [3.896, 10.578, 23.537], [10.982, 1.208, 19.837], [8.941, 10.312, 19.548], [4.922, 9.412, 18.428], [6.224, 7.35, 17.528], [7.188, 7.418, 12.009], [7.367, 9.124, 19.347], [10.897, 8.14, 23.603], [3.899, 6.701, 22.081], [1.798, 10.7, 17.705], [2.362, 6.197, 19.072], [6.745, 2.456, 14.488], [8.447, 10.907, 17.681], [7.398, 6.704, 22.078], [4.051, 0.484, 17.523], [10.902, 2.887, 23.597], [7.415, 6.535, 19.926], [9.149, 9.292, 23.175], [6.198, 4.941, 15.838], [9.154, 5.296, 21.598], [2.153, 2.572, 21.778], [2.144, 10.543, 21.59], [2.114, 8.185, 18.211], [7.401, 10.584, 23.547], [1.982, 4.2, 19.185], [5.654, 10.544, 21.591], [10.903, 5.33, 23.555], [1.741, 9.857, 19.57], [3.899, 2.884, 23.604], [5.853, 9.85, 15.613], [3.297, 2.565, 17.108], [5.644, 5.294, 21.598], [5.648, 4.037, 23.179], [10.501, 9.112, 19.639], [7.399, 5.33, 23.549], [4.653, 8.78, 14.498], [1.752, 2.392, 18.691], [7.524, 6.461, 16.218], [6.066, 3.799, 18.402], [9.147, 7.82, 21.786], [10.901, 1.452, 22.071], [7.399, 2.89, 23.6], [2.149, 9.287, 23.175], [7.399, 1.455, 22.072], [3.901, 8.138, 23.606], [10.898, 10.582, 23.546], [9.15, 2.571, 21.784], [8.624, 8.657, 13.794], [0.741, 3.211, 16.938], [2.151, 4.036, 23.176], [2.149, 5.292, 21.595], [2.111, 3.241, 15.213], [3.8, 0.841, 12.749], [8.259, 8.425, 16.445], [1.527, 3.765, 12.915], [9.651, 3.92, 17.188], [9.344, 9.296, 15.409], [3.295, 1.149, 19.414], [8.388, 6.197, 14.386], [1.093, 1.067, 13.198], [8.368, 2.149, 14.914], [1.854, 9.169, 16.674], [10.974, 9.01, 15.707], [9.057, 5.618, 17.315], [6.283, 7.48, 14.551], [1.741, 5.226, 15.221], [8.969, 10.353, 12.591], [8.829, 0.39, 14.757], [6.13, 2.289, 11.734], [5.897, 3.928, 14.36], [10.864, 6.385, 19.823], [10.747, 2.588, 12.719]]}, "run_times": ["melt and quench of 2 cells with the learned potential PET-MAD, 64 runs (165 atoms): 3,810 to 7,407 s each on 4 vCPUs (AMD EPYC).", "r²SCAN relaxation, 127 runs (165 atoms): 298 to 1,766 s each on 16 vCPUs (AMD EPYC, Intel Xeon).", "HSE06 single point, 4 runs (165 atoms): 636 to 881 s each on 16 vCPUs (AMD EPYC, Intel Xeon)."]}